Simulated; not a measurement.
{"subject": "Diffusion of one Ru adatom on Mo(110) under 1.5% of biaxial compression", "series": ["Adatoms on Mo(110) under 1.5% of biaxial compression, in which the adatom changes", "Ru adatoms on Mo(110), under strain, in which the biaxial strain changes"], "substrate": "The cell has Mo₆₄ and one adatom, in 10.73 × 10.73 Å at 109°, and is 22.2 Å high. It was cut from the bcc crystal (a = 3.143 Å in r²SCAN+rVV10), with close-packed rows along x, and its lowest 32 atoms are held. The clean slab was relaxed in each semilocal method, also from one random shake, which found nothing lower by over 0.02 eV. No other reconstruction was tried, whatever the real face does.", "method": {"r²SCAN+rVV10": "Plane-wave PAW in the DFT code, with a cutoff of 450 eV (the middle of a smooth one), 3 × 3 k-points centred on Γ, Gaussian smearing of 0.15 eV extrapolated to zero, and a dipole correction. Spin is collinear, with a free moment. Each site and saddle is converged to 0.03 eV/Å on DFT's own forces, and each saddle's DFT curvature along its path is negative or nearly zero, unless a doubt says otherwise. Forces had an SCF tolerance of 1e-6 eV an atom, which is looser than the default. Each energy had the default, and the program's search for lower electronic states.", "PBEsol": "Converged in the same way at its own lattice constant (-0.4%), with a cutoff of 420 eV. Its points began at r²SCAN+rVV10's, and it had no search of its own for other sites or paths.", "RPBE": "Converged in the same way at its own lattice constant (+1.0%), with a cutoff of 420 eV. Its points began at r²SCAN+rVV10's, and it had no search of its own for other sites or paths.", "search": "The learned potential PET-MAD-S v1.6.0 and then PET-OMAD-S v1.0.0, corrected to this case's 14 r²SCAN+rVV10 points, proposed the structures. From 6 unlike places it found 1 site and traced 2 paths between sites, and 2 exchanges with one surface atom, of which DFT followed the lowest if it came within about 0.6 eV of the hops. Every energy here is DFT's, but which sites a saddle joins, and the stability of each point in other directions, rest on that corrected potential. An exchange that DFT didn't follow can still end far below the adatom's lowest site.", "left_out": "The energies have no zero-point or thermal part, and no spin–orbit coupling. The cell is neutral, and the surface has no defects but those named."}, "known_errors": ["No measurement on a strained, capped, alloyed or partly covered metal was compared. Against 87 measured barriers on flat faces, mostly of metals, r²SCAN+rVV10's median error is 26% (0.08 eV), more often too high than too low, which misses our mark of 20%. Between cases that share an adatom or a substrate and differ by over 0.1 eV, it has the right order in 169 of 186 pairs, with a mean error of 47% of the mean difference. The measurements have errors too, and those of different laboratories sometimes differ severalfold. On the 67 that all three have, the median errors are 25% in r²SCAN+rVV10, 26% in PBEsol and 19% in RPBE.", "Against 26 measured adsorption energies of metal atoms, nearly all on metals, r²SCAN+rVV10's median error is 26% (0.53 eV; always guessing the measured median gives 15%), and it binds too strongly in 21. That misses our mark of 10%.", "A harder search from other starts, begun on another potential, was made for 24 random cases of this sort. It changed none of 31 barriers by over 0.03 eV, and 2 more had a value in only one of the searches. Rearranged structures are only met by chance, and it met one over 0.1 eV below the usual search's lowest in 1 of those cases. In one its lowest site was 1.6 eV (20%) higher.", "In 15 random cases on flat metals, two more layers with a finer k-mesh and more vacuum changed barriers by a mean of 0.01 eV (2% of their mean size) and at most 0.03 eV, and adsorption energies by a mean of 0.04 eV (1% or less of their mean size) and at most 0.14 eV. In 1 case the larger cell gave no barrier. In one more the two cells' lowest sites were unlike structures, 2.8 eV apart.", "In 11 random cases on flat metals, a wider cell changed barriers by a mean of 0.01 eV (3% of their mean size) and at most 0.07 eV, and adsorption energies by a mean of 0.04 eV (1% of their mean size) and at most 0.11 eV. In one more the two cells' lowest sites were unlike structures, 1.1 eV apart."], "meanings": "An adsorption energy is from the clean slab and the free atom, and is negative where the atom binds. A barrier for hopping is the highest saddle on the lowest route that was found from the adatom's lowest site to a copy of it, less that site's energy. A structure counts as rearranged, and not as a site, if an atom of the slab has left its place, or if the adatom lies over 2 Å below where it would touch the slab from above (by covalent radii).", "energies_eV": {"barrier for hopping, in the easiest direction": {"r²SCAN+rVV10": 0.74, "PBEsol": 0.765, "RPBE": 0.7}, "adsorption energy": {"r²SCAN+rVV10": -6.196, "PBEsol": -7.192, "RPBE": -5.757}}, "agreement_between_methods": ["The barrier for hopping spans 0.065 eV among these 3 methods, or 9% of their mean size.", "The adsorption energy spans 1.435 eV among these 3 methods, or 22% of their mean size.", "They agree on the sign of each energy that more than one of them gives."], "rates_per_second": {"about": "At 25, 100, 250 and 400 °C, for crossing one copy of that saddle from the site that its barrier counts from, by transition-state theory with no tunnelling or recrossing. Every method takes r²SCAN+rVV10's prefactors, which treat the adatom alone, on a held slab, as a quantum harmonic oscillator. The prefactors haven't been checked against measurements, and an error of 0.1 eV in a barrier changes a rate 49-fold at 25 °C and 5.6-fold at 400 °C.", "hopping, in the easiest direction": {"prefactor": "2.2e12, 2.1e12, 2.1e12, 2.1e12 (from vibrations of 2.0, 3.5 and 7.0 THz at the site, and 3.5 and 6.6 THz across the saddle)", "r²SCAN+rVV10": "6.7e-1, 2.2e2, 1.6e5, 6.1e6", "PBEsol": "2.5e-1, 1.0e2, 9.1e4, 4.0e6", "RPBE": "3.2e0, 7.5e2, 3.9e5, 1.2e7", "fastest_over_slowest": "13, 7.5, 4.2, 3.1"}}, "routes_in_r²SCAN+rVV10": {"barrier for hopping, in the easiest direction": "Routes of this height span the whole plane. On the corrected potential one of them has 1 move, of 2.7 Å, and advances by (-2.7, 0.0) Å."}, "sites_and_saddles_in_r²SCAN+rVV10": {"lowest site": {"place": "a long bridge (the lattice's own site)", "nearest_neighbours_A": "2 Mo at 2.37, 2 Mo at 2.79", "height_over_the_clean_slab's_outermost_atom_A": 1.81, "most_displaced_atom_of_the_slab": "Mo, by 0.07 Å", "adatom's_Bader_charge_e": -0.6, "adatom's_Hirshfeld_moment_muB": 0.0, "change_in_the_work_function_eV": -0.31, "atoms_around_the_adatom_A": "Ru 0.00 0.00 0.00; Mo 0.92 1.30 -1.75; Mo -0.92 -1.30 -1.75; Mo 1.78 -1.26 -1.74; Mo -1.78 1.26 -1.74; Mo 0.00 0.00 -3.97"}, "saddle of the hop": {"energy_over_the_lowest_site_eV": 0.74, "place": "a short bridge", "nearest_neighbours_A": "2 Mo at 2.32", "height_over_the_clean_slab's_outermost_atom_A": 1.82, "most_displaced_atom_of_the_slab": "Mo, by 0.10 Å", "adatom's_Bader_charge_e": -0.54, "adatom's_Hirshfeld_moment_muB": 0.38, "cell's_moment_muB": 0.43, "change_in_the_work_function_eV": -0.26, "adatom's_rough_share_of_the_motion_along_the_path": 0.95, "atoms_around_the_adatom_A": "Ru 0.00 0.00 0.00; Mo -0.47 1.37 -1.82; Mo 0.47 -1.37 -1.82; Mo 2.21 1.24 -1.76; Mo -2.21 -1.24 -1.76; Mo 3.13 -1.28 -1.79; Mo -3.13 1.28 -1.79"}}, "clean_surface": {"work_function_eV": {"r²SCAN+rVV10": 4.82, "PBEsol": 4.78, "RPBE": 4.5}, "top_layer's_d_band_centre_from_the_Fermi_level_eV": {"r²SCAN+rVV10": {"Mo": -0.24}}}, "free_atom": {"moment_muB": {"r²SCAN+rVV10": 4.0, "PBEsol": 4.0, "RPBE": 4.0}}, "run_times": ["r²SCAN+rVV10 relaxation of a bulk metal in the DFT code (1 atoms): 9 s on 8 vCPUs (AMD EPYC).", "r²SCAN+rVV10 relaxation of a clean slab (64 atoms): 350 s on 16 vCPUs (AMD EPYC).", "search for sites and paths on the learned potential PET-MAD-S v1.6.0 (65 atoms): 170 s on 8 vCPUs (AMD EPYC).", "r²SCAN+rVV10 single points that steer the search in the DFT code, 3 runs (65 atoms): 190 to 354 s each on 16 vCPUs (AMD EPYC, Intel Xeon).", "search for sites and paths on the learned potential PET-OMAD-S v1.0.0, corrected to the DFT points so far, 3 runs (65 atoms): 112 to 231 s each on 8 vCPUs (AMD EPYC).", "r²SCAN+rVV10 points that settle a minimum, and its search for lower states, in the DFT code (65 atoms): 1,059 s on 16 vCPUs (Intel Xeon).", "r²SCAN+rVV10 points that settle a saddle, and its search for lower states, in the DFT code (65 atoms): 914 s on 16 vCPUs (Intel Xeon 6975P-C).", "r²SCAN+rVV10 single point of a clean slab, with the search for lower states, in the DFT code (64 atoms): 348 s on 16 vCPUs (AMD EPYC).", "r²SCAN+rVV10 states of a free atom in the DFT code (1 atoms): 40 s on 8 vCPUs (AMD EPYC).", "r²SCAN+rVV10 single points for the adatom's vibrations in the DFT code, 2 runs (65 atoms): 184 to 759 s each on 16 vCPUs (AMD EPYC).", "PBEsol relaxation of a bulk metal in the DFT code (1 atoms): 7 s on 8 vCPUs (AMD EPYC).", "PBEsol relaxation of a clean slab, 2 runs (64 atoms): 42 to 291 s each on 16 vCPUs (AMD EPYC, Intel Xeon).", "PBEsol single point of a clean slab, with the search for lower states, in the DFT code (64 atoms): 286 s on 16 vCPUs (AMD EPYC).", "PBEsol states of a free atom in the DFT code (1 atoms): 14 s on 8 vCPUs (AMD EPYC).", "PBEsol points that settle a minimum, and its search for lower states, in the DFT code (65 atoms): 263 s on 16 vCPUs (AMD EPYC).", "PBEsol points that settle a saddle, and its search for lower states, in the DFT code (65 atoms): 684 s on 16 vCPUs (Intel Xeon 6975P-C).", "RPBE relaxation of a bulk metal in the DFT code (1 atoms): 7 s on 8 vCPUs (AMD EPYC).", "RPBE relaxation of a clean slab, 2 runs (64 atoms): 47 to 300 s each on 16 vCPUs (AMD EPYC, Intel Xeon).", "RPBE single point of a clean slab, with the search for lower states, in the DFT code (64 atoms): 349 s on 16 vCPUs (AMD EPYC).", "RPBE states of a free atom in the DFT code (1 atoms): 16 s on 8 vCPUs (AMD EPYC).", "RPBE points that settle a minimum, and its search for lower states, in the DFT code (65 atoms): 586 s on 16 vCPUs (Intel Xeon).", "RPBE points that settle a saddle, and its search for lower states, in the DFT code (65 atoms): 489 s on 16 vCPUs (AMD EPYC)."]}